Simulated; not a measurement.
{"formula": "TbZn2", "space_group": "Imma", "property": "relaxed structure and formation energy", "method": {"name": "r²SCAN", "program": "our DFT code", "known_error": "On compounds of trivalent lanthanides with 4f in the core in our tests, it missed measured volumes by 1.5% and five formation enthalpies by 0.1 eV per atom on average. Its competing phases and elements may have used one too. Put on one zero, their energies agreed within 0.13 meV per atom in nine of ten, but about one magnetic run in fifty ended in another state."}, "notes": ["A learned potential took the relaxation's first steps, and DFT finished it. No distortion of lower symmetry was looked for, except any that an order of spins or orbitals brings, so the crystal may be unstable against one.", "The hull is built from a list of measured and predicted phases of these elements, in the same method. Most of those were relaxed by a learned potential and then loosely by DFT, which in a few left the potential's cell as it was.", "The states at the Fermi level are averaged over about 0.1 eV.", "The formation energy is relative to hcp Tb (taken without spin, though weak 5d moments would lower it by about 20 meV per atom) and hcp Zn.", "Tb is calculated as trivalent, with its 4f electrons held in the core, so their moment and levels are left out. Its PAW file is pslibrary's, regenerated with an added f projector that was set by agreement with VASP.", "Holding 4f in the core leaves false steps in formation energy from one lanthanide to the next. The energy above the hull mostly cancels these steps. A frozen 4f shell overstates the lanthanides' contraction. In our r²SCAN tests against measured cells, insulators' volumes were typically 2% too large with Pr or Nd and 1 to 2% too small with Dy to Tm, against 0.5% too large with Y, La or Lu."], "caution": "Some of these results are doubtful; see the notes after them.", "structure": {"cell": {"a": 4.442, "b": 7.115, "c": 7.497}, "sites": [["Tb", "4e", 0, 0.25, 0.0292], ["Zn", "8h", 0, 0.0446, 0.6659]], "relaxed_in": "r²SCAN", "before_relaxation": {"source": "a measured one from the Crystallography Open Database", "space_group": "Imma", "cell": {"a": 4.492, "b": 7.142, "c": 7.595}, "sites": [["Tb", "4e", 0, 0.25, 0.03], ["Zn", "8h", 0, 0.044, 0.666]]}}, "values": {"formation_energy_eV_per_atom": -0.453, "energy_above_hull_meV_per_atom": 0, "band_gap_eV": 0.0, "states_at_fermi_level_per_eV_per_atom": 0.57, "unenhanced_sommerfeld_coefficient_mJ_per_K2_per_mol_of_atoms": 1.35, "density_g_per_cm3": 8.12, "volume_Å3_per_atom": 19.75, "magnetic_order_without_4f_moments": "none", "dimensions_of_bonding": 3, "is_polar": false, "nearest_neighbours_Å": {"Zn–Zn": 2.55, "Tb–Zn": 3.03}, "neighbours": {"Tb": "12 Zn at 3.03 to 3.22 Å and 2 Tb at 3.58 Å", "Zn": "4 Zn (2 at 2.55, 1 at 2.57 and 1 at 2.92 Å) and 6 Tb at 3.03 to 3.22 Å"}, "lowest_mixture_of_other_formulas": [{"formula": "TbZn3", "space_group": "Pnma", "share_of_atoms": 0.667, "formation_energy_eV_per_atom": -0.413, "structure_is_from": "the Materials Project"}, {"formula": "TbZn", "space_group": "Pm-3m", "share_of_atoms": 0.333, "formation_energy_eV_per_atom": -0.387, "structure_is_from": "the Materials Project"}], "energy_above_that_mixture_meV_per_atom": -48}, "measured": ["Measured at an unlisted temperature: a = 4.492 Å, b = 7.142 Å and c = 7.595 Å (Debray, Journal of the Less-Common Metals 30, 237, 1973; COD 1539733). The relaxed volume is 2.8% smaller. In the measured cell, the relaxed fractional coordinates put every atom within 0.01 Å of its measured place.", "The measured magnetic order is antiferromagnetic, doubling the 7.6 Å axis, by neutron diffraction, at low temperature (Debray et al., The Journal of Chemical Physics, 1972). The calculation holds the 4f electrons of Tb in the core, and so leaves out their moments.", "The measured ordered moment of its Tb atoms is 8.15 μB, at 4.2 K, by neutron diffraction (Debray et al., The Journal of Chemical Physics, 1972). The calculation holds the 4f electrons of Tb in the core, and so leaves out their moments.", "The measured Néel temperature is 75 K, where a modulated order sets in, by neutron diffraction (Debray et al., The Journal of Chemical Physics, 1972). The calculation holds the 4f electrons of Tb in the core, and so leaves out their moments.", "The measured direction of the moments is along the 7.1 Å axis, at 4.2 K, by neutron diffraction (Debray et al., The Journal of Chemical Physics, 1972). The calculation holds the 4f electrons of Tb in the core, and so leaves out their moments.", "A real order can be non-collinear, or repeat over a longer distance than any of the few arrangements that are calculated.", "An ordered moment that is measured by neutrons includes the orbital part, and in an antiferromagnet is lowered by zero-point fluctuations of the spins, while a calculated one is the spin within a sphere.", "Measured: volume 20.31 Å³/atom (diffraction).", "Measured: volume 20.15 Å³/atom (diffraction)."], "notes_on_the_results": {"notes": ["Learned potentials relaxed some other structures of this formula and put them higher, and DFT didn't calculate them, so one may still be lower. The nearest is in space group P6/mmm, and is estimated to lie about 15 meV per atom higher.", "The relaxed crystal is itself among the listed phases, one from the Materials Project, and the Materials Project or the COD lists a sample in its space group.", "No lower state came from starting with parallel or opposed spins."]}, "run_times": {"relaxation_and_ground_state": ["Our DFT code, r²SCAN single point, 10 runs: from 6 s (6 atoms, 288 k-points, light settings) to 19 s (12 atoms, 144 k-points, spin-polarised, light settings) on 4 vCPUs (AMD EPYC), summing to 2.1 min.", "Our DFT code, r²SCAN single point, 2 runs (12 atoms, 160 k-points, spin-polarised, light settings): 9 to 15 s each on 16 vCPUs (AMD EPYC).", "Our DFT code, r²SCAN relaxation (6 atoms, 320 k-points, 5 steps): 16 s on 4 vCPUs (AMD EPYC).", "Our DFT code, r²SCAN relaxation (6 atoms, 768 k-points, 5 steps): 14 s on 16 vCPUs (AMD EPYC).", "Our DFT code, r²SCAN single point with band energies (6 atoms, 360 k-points, bands at 317 k-points): 11 s on 16 vCPUs (AMD EPYC).", "Together these used 23 vCPU-minutes."]}}